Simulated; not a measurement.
{"formula": "LaPd2Al5", "space_group": "Immm", "property": "plasma frequency and Fermi velocity", "method": {"name": "r²SCAN", "program": "The DFT code and BoltzTraP2 26.3.1", "known_error": "In our tests on 28 metals, its plasma frequencies missed the measured ones by 13% in the median and were mostly too high, most of all in the magnets Fe and FeSn, at 1.7 and 2.6 times the measured."}, "notes": ["BoltzTraP2 interpolated the bands from 244 irreducible k-points. The sums over the Fermi surface are at 300 K, without spin–orbit coupling. The plasma frequency is Drude's, unscreened. All electrons are taken to have one mean free path λ, which isn't calculated. Correlations that make electrons heavier are left out."], "values": {"plasma_frequency_eV": 5.04, "rms_fermi_velocity_1e5_m_per_s": 7.83, "resistivity_times_mean_free_path_1e-16_ohm_m2": 15.9, "lowest_plasma_frequency_eV": 4.44, "highest_plasma_frequency_eV": 5.32, "resistivity_times_mean_free_path_along_best_axis_1e-16_ohm_m2": 14.1, "resistivity_times_mean_free_path_along_worst_axis_1e-16_ohm_m2": 19.7}, "structure": {"cell": {"a": 4.135, "b": 7.241, "c": 9.926}, "sites": [["La", "2a", 0, 0, 0], ["Pd", "4j", 0.5, 0, 0.2595], ["Al", "2d", 0.5, 0, 0.5], ["Al", "8l", 0, 0.1882, 0.3495]], "relaxed_in": "r²SCAN", "starting_structure": "a calculated one, made by putting other elements into a structure from the Materials Project or the Crystallography Open Database and relaxing it with the learned potential PET-OMat"}, "ground_state": {"method": "r²SCAN", "program": "dft", "energy_above_hull_meV_per_atom": 0, "magnetic_order": "none"}, "notes_on_the_results": {"notes": ["The plasma frequency is 5.32 eV along c, 5.31 along a and 4.44 along b, with a root mean square of 5.04. On their own k-mesh, these sums have 0.29 states per eV and atom at the Fermi level.", "The resistivity times λ is 14.1 × 10⁻¹⁶ Ω m² along a, 15.0 along c and 19.7 along b, with a harmonic mean of 15.9."]}, "run_times": {"this_property": ["r²SCAN single point with band energies (8 atoms, 288 k-points, bands at 98 k-points): 13 s on 4 vCPUs (AMD EPYC).", "r²SCAN single point with band energies, 2 runs (8 atoms, 288 k-points): 12 s (bands at 244 k-points) and 13 s (bands at 320 k-points) on 16 vCPUs (AMD EPYC).", "BoltzTraP2, band interpolation and Boltzmann transport, 2 runs (8 atoms, 5 bands): 7 s (98 irreducible k-points) and 8 s (244 irreducible k-points) on 4 vCPUs (AMD EPYC).", "Together these used 8.5 vCPU-minutes."]}}